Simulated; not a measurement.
{"formula": "SrSnBi", "space_group": "Cm", "property": "plasma frequency and Fermi velocity", "method": {"name": "r²SCAN+rVV10", "program": "The DFT code and BoltzTraP2 26.3.1", "known_error": "In our tests on 28 metals, its plasma frequencies missed the measured ones by 13% in the median and were mostly too high, most of all in the magnets Fe and FeSn, at 1.7 and 2.6 times the measured."}, "notes": ["BoltzTraP2 interpolated the bands from 4202 irreducible k-points. The sums over the Fermi surface are at 300 K, without spin–orbit coupling. The plasma frequency is Drude's, unscreened. All electrons are taken to have one mean free path λ, which isn't calculated. Correlations that make electrons heavier are left out."], "values": {"plasma_frequency_eV": 2.3, "rms_fermi_velocity_1e5_m_per_s": 5.39, "resistivity_times_mean_free_path_1e-16_ohm_m2": 55.5, "lowest_plasma_frequency_eV": 1.22, "highest_plasma_frequency_eV": 3.22, "resistivity_times_mean_free_path_along_best_axis_1e-16_ohm_m2": 31.9, "resistivity_times_mean_free_path_along_worst_axis_1e-16_ohm_m2": 150}, "structure": {"cell": {"a": 12.117, "b": 4.622, "c": 7.397, "beta": 104.38}, "sites": [["Sr", "2a", 0, 0, 0], ["Sr", "2a", 0.2713, 0, 0.5319], ["Sn", "2a", 0.2994, 0, 0.0104], ["Sn", "2a", 0.7222, 0, 0.1853], ["Bi", "2a", 0.6147, 0, 0.7339], ["Bi", "2a", 0.9739, 0, 0.47]], "relaxed_in": "r²SCAN+rVV10", "starting_structure": "a calculated one from the Alexandria database"}, "ground_state": {"method": "r²SCAN+rVV10", "program": "dft", "energy_above_hull_meV_per_atom": 65, "magnetic_order": "none"}, "notes_on_the_results": {"notes": ["The plasma frequency is 3.22 eV at 16° from [101], 2.01 along b and 1.22 at 12° from [10−1], with a root mean square of 2.30. On their own k-mesh, these sums have 0.23 states per eV and atom at the Fermi level.", "The resistivity times λ is 31.9 × 10⁻¹⁶ Ω m² at 13° from [101], 62.4 along b and 150 at 14° from [10−1], with a harmonic mean of 55.5.", "The remaining notes are on the crystal's structure and ground state.", "The crystal's relaxation began in space group P1 with 6 atoms in the primitive cell, and ended within 0.03 Å of the higher symmetry of space group Cm."]}, "run_times": {"this_property": ["r²SCAN+rVV10 single point with band energies, 8 runs (6 atoms, 252 k-points): from 14 s (bands at 212 k-points) to 51 s (bands at 2,101 k-points) on 16 vCPUs (AMD EPYC), summing to 4.1 min.", "BoltzTraP2, band interpolation and Boltzmann transport, 3 runs (6 atoms): from 3 s (4 bands, 212 irreducible k-points) to 11 s (5 bands, 1,542 irreducible k-points) on 4 vCPUs (AMD EPYC), summing to 18 s.", "BoltzTraP2, band interpolation and Boltzmann transport (6 atoms, 5 bands, 4,202 irreducible k-points): 37 s on 32 vCPUs (AMD EPYC).", "Together these used 87 vCPU-minutes."]}}